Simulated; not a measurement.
{"formula": "Ni2ZrAl", "space_group": "Fm-3m", "property": "the formation energy and the cohesive energy", "method": {"name": "the RPA on formation and cohesion, starting from the crystal as relaxed in r²SCAN", "program": "VASP 6.6.1", "as_run": ["VASP calculated the energy by the RPA, with exact exchange, on r²SCAN's orbitals, for the structure that r²SCAN relaxed, and moved no atom."], "by_quantity": ["formation energy: RPA; from hcp Zr", "cohesive energy: RPA"], "in_general": "Exact exchange plus correlation in the random-phase approximation (RPA), on r²SCAN's orbitals, for the relaxed crystal, its elements and most free atoms, without vibrations. It takes metals and magnets. In our tests it missed 41 measured formation enthalpies by 0.05 eV per atom on average, and r²SCAN by 0.07. Twelve light insulators' cohesive energies were 0.1 to 0.4 eV per atom below the measurements in Goldzak et al. (2022). VASP gives the exchange and correlation energies. In a second check, our DFT code repeats them for the crystal and most elements, but no free atom. Our own scripts combine and extrapolate runs with several cutoffs, k-meshes, boxes and frozen cores.", "caveats": ["The error is judged from the changes with the k-mesh and from tests against a second program. The cohesive energy's error also has an allowance for the free atoms, which is largest, and partly a guess, for an open d shell. Both errors leave out the RPA's own error.", "The RPA's orbitals, r²SCAN's and not PBEsol's, were chosen here partly because they matched measured energies and volumes slightly better, in tests that may have included this crystal."]}, "notes": ["VASP calculated the energy by the RPA, with exact exchange, on r²SCAN's orbitals, for the structure that r²SCAN relaxed, and moved no atom.", "The exact exchange has a correction for the frozen outer core of Al, from separate runs with and without those shells in the valence.", "The error is judged from the changes with the k-mesh and from tests against a second program. The cohesive energy's error also has an allowance for the free atoms, which is largest, and partly a guess, for an open d shell. Both errors leave out the RPA's own error. Between two forms of one formula the elements cancel, which usually leaves an error of 0.01 to 0.025 eV per atom. The calculations went as far as 125 k-points for Ni₂ZrAl, with reduced cutoffs on the finest mesh."], "structure": {"cell": {"a": 6.083}, "sites": [["Ni", "8c", 0.25, 0.25, 0.25], ["Zr", "4a", 0, 0, 0], ["Al", "4b", 0.5, 0.5, 0.5]], "relaxed_in": "r²SCAN", "starting_structure": "a calculated one from the Materials Project"}, "values": {"formation_energy_by_the_RPA_in_eV_per_atom": "-0.58 (from hcp Zr)", "cohesive_energy_by_the_RPA_in_eV_per_atom": 5.0}, "notes_on_the_results": {"notes": ["Formation energy by the RPA: −0.58 ± 0.04 eV per atom, from ferromagnetic fcc Ni (space group Fm-3m), hcp Zr (space group P6_3/mmc) and fcc Al (space group Fm-3m), whose energies were found beforehand. r²SCAN makes the moments of metallic Ni too large, so the magnetic part of its energy is the RPA's on PBEsol's orbitals, which in VASP changes the metal's energy by only 0.001 eV for each Ni atom. Solid Ni, Zr and Al are as r²SCAN+rVV10 relaxed them.", "r²SCAN itself gives a formation energy of −0.608 eV per atom, from ω-Zr (space group P6/mmm, lower in r²SCAN than its usual form).", "Cohesive energy by the RPA: 5.00 ± 0.31 eV per atom, from free atoms, without zero-point motion. For comparison, it gives 4.3 ± 0.6 for ferromagnetic fcc Ni, 5.9 ± 0.3 for hcp Zr and 3.22 for fcc Al, in eV per atom.", "r²SCAN itself gives a cohesive energy of 5.25 eV per atom."], "on_the_method": {"uncertainty_of_the_calculation": {"formation energy": "0.04 eV per atom", "cohesive energy": "0.31 eV per atom"}}}, "run_times": {"this_calculation": ["Choice of k-meshes: 1 s on 4 vCPUs (Intel Xeon).", "VASP, r²SCAN ground state (4 atoms, 18×18×18 k-mesh): 2.2 min on 16 vCPUs (Intel Xeon).", "VASP, RPA@r²SCAN total energy with its ground state (4 atoms, 3×3×3 k-mesh, 460 eV cutoff, all bands, 307 eV response cutoff): 8.0 min on 16 vCPUs (Intel Xeon).", "VASP, EXX@r²SCAN energy with its ground state, 2 runs (4 atoms, 3×3×3 k-mesh): 47 s to 5.2 min each on 16 vCPUs (Intel Xeon).", "VASP, RPA@r²SCAN total energy at reduced cutoffs with its ground state, 3 runs (4 atoms, 380 eV cutoff, bands to 220 eV, 150 eV response cutoff): from 78 s (3×3×3 k-mesh) to 10 min (5×5×5 k-mesh) on 16 vCPUs, summing to 16 min.", "Together these used 8.7 vCPU-hours."]}}